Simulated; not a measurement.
{"formula": "V3Mn4Ge", "space_group": "Pmmm", "property": "orbital make-up of the electronic states", "method": {"name": "r²SCAN, with Löwdin's projections of the states", "program": "our DFT code", "known_error": "In our tests on 61 crystals, our DFT code and VASP agreed within 0.05 eV on a centre and 1 point on a share nine times in ten, but another choice of orbitals often changes a share by 10 to 60% of itself, and typically moves a centre by 0.1 eV, or by 0.3 for an early metal's d and 0.7 for a metal's p."}, "notes": ["Our DFT code projects the states on free atoms' orbitals, made orthogonal by Löwdin's method, and our own script averages over energy, so counts and shares are approximate.", "A shell's centre is the mean energy of the middle 80% of its filled states, over all its element's atoms, and its marks are the means around their 10% and 90% points. Its count includes its share of the bonds, so a formally empty shell has one too.", "Energies are from the Fermi level, and states are counted down to −12 eV, or −17 for V 3d, Ge 4s and Ge 4p. A shell may have gaps between its marks, so its centre is a mean and needn't be a level. Weight in a distant band can pull a mark far out, and the centre too.", "Densities of states are of both spins, and are converged to about 5%, except beside narrow peaks and in dips. Those at the Fermi level are averaged over about 0.1 eV, so beside a steep edge they take in its tail.", "The rest of the states lies in shells that aren't named, such as most elements' outer s, or in no orbital, as between the atoms. Most metals' empty p shells aren't projected on, so their neighbours' counts and shares take in part of that weight.", "The remaining notes are on the crystal's structure and ground state.", "r²SCAN can give a metal moments that are too large, or that the real one lacks, and can choose the wrong order.", "r²SCAN's large moments on V or Mn made several metals' volumes over 5% too large in our tests."], "values": {"filled_shells": {"V 3d": {"electrons_per_atom": 3.9, "centre_eV": -1.94, "lower_mark_eV": -3.7, "upper_mark_eV": -0.6}, "Mn 3d": {"electrons_per_atom": 5.8, "centre_eV": -2.67, "lower_mark_eV": -4.1, "upper_mark_eV": -1.1}, "Ge 4s": {"electrons_per_atom": 1.5, "centre_eV": -9.59, "lower_mark_eV": -11.3, "upper_mark_eV": -3.8}, "Ge 4p": {"electrons_per_atom": 3.4, "centre_eV": -4.09, "lower_mark_eV": -6.5, "upper_mark_eV": -1.1}}, "states_at_the_fermi_level_per_eV_per_atom": 0.31, "mean_states_per_eV_per_atom_in_ranges_from_the_fermi_level": {"−1.5 to 0 eV": 0.81, "−0.3 to 0 eV": 0.42, "0 to 0.3 eV": 0.25, "0 to 1.5 eV": 0.74}, "shares_at_the_fermi_level_percent": {"Mn 3d": 32, "V 3d": 32, "Ge 4p": 8, "Ge 4s": 2, "the rest": 27}, "states_at_the_fermi_level_per_eV_per_atom_of_its_element": {"V 3d": 0.26, "Mn 3d": 0.2, "Ge 4s": 0.043, "Ge 4p": 0.19}}, "structure": {"cell": {"a": 3.114, "b": 4.195, "c": 8.416}, "sites": [["V", "1a", 0, 0, 0], ["V", "2r", 0, 0.5, 0.2568], ["Mn", "1f", 0.5, 0.5, 0], ["Mn", "1h", 0.5, 0.5, 0.5], ["Mn", "2s", 0.5, 0, 0.2464], ["Ge", "1c", 0, 0, 0.5]], "relaxed_in": "r²SCAN", "starting_structure": "a calculated one from the Alexandria database"}, "ground_state": {"method": "r²SCAN", "program": "our DFT code", "energy_above_hull_meV_per_atom": 0, "magnetic_order": "ferrimagnetic"}, "notes_on_the_results": {"notes": ["Within 1.5 eV of the Fermi level the density of states, per eV and atom and averaged over about 0.1 eV, is highest (1.49) at +1.35 eV. Within 1.5 eV of the Fermi level it is lowest (0.24) at +0.20 eV."]}, "run_times": {"this_property": ["Our DFT code, r²SCAN single point with density of states (8 atoms, 495 k-points, 2,688-point k-mesh for the density of states, spin-polarised): 55 s on 16 vCPUs (AMD EPYC)."]}}